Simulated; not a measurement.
{"formula": "K2PtTe2", "space_group": "Immm", "property": "surface energy and band edges", "of": {"face": "(0 0 1)", "termination": "K, with PtTe2 at 2.09 Å beneath it as cut"}, "method": {"name": "r²SCAN+rVV10 on a slab, with HSE06 for the band edges that are marked so", "program": "dft", "known_error": "In our tests on ten faces, ionisation energies were on average 0.4 eV off in HSE06 and 0.8 in r²SCAN, and up to 1.1 and 1.7 too low (MgO), and seven faces' affinities 0.3 and 0.4 eV off on average, and up to 0.9 and 1.2; the surface energy is untested."}, "notes": ["The cut breaks 12.8 K–Te (3.48 Å) bonds per nm², for the two new faces together.", "The slab is bare and stoichiometric. A learned potential (PET-OMat) chose its cut and starting positions, from which r²SCAN+rVV10 relaxed it, with its middle held. A reconstruction may have been missed.", "The values leave out spin–orbit coupling.", "The remaining notes are on the crystal's structure and ground state.", "Without spin–orbit coupling, a narrow gap in r²SCAN+rVV10 of a compound of Sb, Te, Hg or Tl can be too wide as well as too narrow."], "structure": {"cell": {"a": 3.968, "b": 7.862, "c": 10.181}, "sites": [["K", "4i", 0, 0, 0.2946], ["Pt", "2b", 0, 0.5, 0.5], ["Te", "4g", 0, 0.2234, 0]], "relaxed_in": "r²SCAN+rVV10", "starting_structure": "a calculated one from the Materials Project", "slab": {"atoms": 20, "thickness_A": 20.4, "surface_cell": {"a": 3.97, "b": 7.86, "gamma": 90.0}}}, "values": {"surface_energy_J_per_m2": 0.5, "ionisation_energy_eV": 2.46, "electron_affinity_eV": 1.46, "ionisation_energy_hse06_eV": 2.72, "electron_affinity_hse06_eV": 1.21, "gap_at_face_eV": 1.0, "tensile_surface_stress_averaged_over_directions_N_per_m": -0.1, "outer_atoms_move_out_from_slab_middle_A": {"K": -0.32}}, "ground_state": {"method": "r²SCAN+rVV10", "program": "dft", "energy_above_hull_meV_per_atom": 0, "magnetic_order": "none"}, "run_times": {"this_property": ["The learned potential PET-OMat, first guess at the structure, which DFT may not use (5 atoms): 8 s on 4 vCPUs (Intel Xeon).", "The learned potential PET-OMat, screening and relaxations of candidate slabs, 3 runs (at most 128 atoms): from 22 s (1 face) to 81 s (13 faces) on 16 vCPUs, summing to 2.1 min.", "r²SCAN+rVV10 relaxation in a fixed cell (15 atoms, 15 k-points, cell with vacuum, 4 steps): 20 s on 4 vCPUs (AMD EPYC 9R45).", "r²SCAN+rVV10 relaxation in a fixed cell (20 atoms, 15 k-points, cell with vacuum, 2 steps): 19 s on 16 vCPUs (AMD EPYC).", "r²SCAN+rVV10 single point, 4 runs: from 6 s (5 atoms, 72 k-points) to 25 s (20 atoms, 18 k-points, cell with vacuum) on 4 vCPUs, summing to 56 s.", "r²SCAN+rVV10 single point with band energies, 3 runs (cell with vacuum): from 17 s (20 atoms, 18 k-points, bands at 26 k-points) to 40 s (20 atoms, 18 k-points, bands at 32 k-points) on 16 vCPUs (Intel Xeon), summing to 94 s.", "r²SCAN+rVV10 single point with band energies (5 atoms, 135 k-points, bands at 1 k-point): 8 s on 4 vCPUs (Intel Xeon).", "HSE06 single point with band energies (5 atoms, 135 k-points, bands at 4 k-points): 26 s on 16 vCPUs (AMD EPYC).", "r²SCAN+rVV10 single point, 6 runs: from 15 s (5 atoms, 90 k-points) to 66 s (20 atoms, 18 k-points, cell with vacuum) on 4 vCPUs (Intel Xeon), summing to 3.5 min.", "r²SCAN+rVV10 single point, 2 runs (24 k-points, cell with vacuum): 14 s (20 atoms) and 29 s (30 atoms) on 16 vCPUs (Intel Xeon).", "HSE06 single point, 3 runs (cell with vacuum): from 15 s (15 atoms, 8 k-points) to 2.2 min (20 atoms, 10 k-points) on 16 vCPUs, summing to 2.8 min.", "r²SCAN+rVV10 relaxation in a fixed cell, 4 runs (cell with vacuum): from 12 s (15 atoms, 15 k-points, 4 steps) to 28 s (20 atoms, 10 k-points, 5 steps) on 16 vCPUs, summing to 80 s.", "r²SCAN+rVV10 single point with band energies (5 atoms, 60 k-points, bands at 1 k-point): 7 s on 4 vCPUs (Intel Xeon Platinum 8488C).", "Together these used 2.8 vCPU-hours.", "These runs were for 3 cuts of its faces together."]}}